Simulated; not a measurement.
{"formula": "LaYRu2Ga2", "space_group": "P-3m1", "property": "vacancy", "of": {"defect": "Ru vacancy", "charge": 0}, "method": {"name": "r²SCAN supercell, relaxed in a fixed cell", "program": "dft", "known_error": "In 25 pure metals the vacancy's energy was 0.3 eV from the measured one on average and up to 1.1 eV off; no alloy or metallic compound was checked, and of magnetic compounds only two oxides, whose O vacancies were 0.3 and 0.9 eV too high."}, "notes": ["It is in a supercell of 54 atoms that repeats every 10.8 Å.", "In the compound the chemical potential of Ru is at most its element's, and wherever it is lower, the vacancy costs less by as much."], "caution": "Some of these results are doubtful; see the notes after them.", "values": {"formation_energy_with_its_atom_put_in_its_element_eV": 0.45, "the_same_with_no_atom_moved_eV": 0.61, "element_as": "hcp Ru (space group P6_3/mmc)", "change_of_net_moment_muB": 0.0}, "structure": {"cell": {"a": 4.289, "c": 7.882}, "sites": [["La", "1a", 0, 0, 0], ["Y", "1b", 0, 0, 0.5], ["Ru", "2d", "1/3", "2/3", 0.2645], ["Ga", "2d", "1/3", "2/3", 0.7263]], "relaxed_in": "r²SCAN", "starting_structure": "a calculated one from the Alexandria database"}, "ground_state": {"method": "r²SCAN", "program": "dft", "energy_above_hull_meV_per_atom": 116, "magnetic_order": "none"}, "notes_on_the_results": {"notes": ["Another defect let the crystal relax to a form that is 5 meV per atom lower, so the crystal may be unstable, though in a metal so small a gain may come from the sampling of k-points.", "Relaxing moves the nearest atoms: 3 Ga by 0.01 Å inwards.", "A learned potential (PET-OMat) gave DFT its first guess, and found no other low minimum by pushing the atoms around this vacancy."]}, "run_times": {"this_property": ["The learned potential PET-OMat, relaxations of a supercell with a vacancy (53 atoms, 1 defect position): 31 s on 16 vCPUs (Intel Xeon).", "r²SCAN relaxation in a fixed cell, 2 runs (3×3×3 k-mesh): 72 s (54 atoms, 4 steps) and 1.8 min (53 atoms, 6 steps) on 16 vCPUs (Intel Xeon).", "r²SCAN single point, 5 runs: from 52 s (6 atoms, 1,575 k-points) to 3.6 min (53 atoms, 175 k-points) on 16 vCPUs (Intel Xeon), summing to 8.5 min.", "r²SCAN single point (6 atoms, 243 k-points): 9 s on 4 vCPUs (Intel Xeon).", "Together these used 3.2 vCPU-hours.", "Its runs, timed or not, include those on the perfect crystal, but not any shared ones behind its element's energy."]}}